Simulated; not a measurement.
{"formula": "La5Mg3", "space_group": "P4/mmm", "property": "orbital make-up of the electronic states", "method": {"name": "r²SCAN, with Löwdin's projections of the states", "program": "our DFT code", "known_error": "In our tests on 61 crystals, our DFT code and VASP agreed within 0.05 eV on a centre and 1 point on a share nine times in ten, but another choice of orbitals often changes a share by 10 to 60% of itself, and typically moves a centre by 0.1 eV, or by 0.3 for an early metal's d and 0.7 for a metal's p."}, "notes": ["Our DFT code projects the states on free atoms' orbitals, made orthogonal by Löwdin's method, and our own script averages over energy, so counts and shares are approximate.", "A shell's centre is the mean energy of the middle 80% of its filled states, over all its element's atoms, and its marks are the means around their 10% and 90% points. Its count includes its share of the bonds, so a formally empty shell has one too.", "Energies are from the Fermi level, and states are counted down to −12 eV, or −17 for La 5d. A shell may have gaps between its marks, so its centre is a mean and needn't be a level. Weight in a distant band can pull a mark far out, and the centre too.", "Densities of states are of both spins, and are converged to about 5%, except beside narrow peaks and in dips. Those at the Fermi level are averaged over about 0.1 eV, so beside a steep edge they take in its tail.", "The rest of the states lies in shells that aren't named, such as most elements' outer s, or in no orbital, as between the atoms. Most metals' empty p shells aren't projected on, so their neighbours' counts and shares take in part of that weight.", "The d shell of La is wide enough to take in part of the neighbours' states, so its weight in the filled states and at the Fermi level can be too high.", "The f shell of La is empty in the free atom, so its count is mixed in from other states, and its weight in the filled states and at the Fermi level depends much on the projection.", "The remaining notes are on the crystal's structure and ground state.", "r²SCAN can give a metal moments that are too large, or that the real one lacks, and can choose the wrong order."], "caution": "The crystal's structure or ground state is in some doubt; see the notes after the results.", "values": {"filled_shells": {"La 5d": {"electrons_per_atom": 2.6, "centre_eV": -0.97, "lower_mark_eV": -2.5, "upper_mark_eV": -0.2}, "La 4f": {"electrons_per_atom": 0.1, "centre_eV": -0.58, "lower_mark_eV": -1.6, "upper_mark_eV": -0.1}}, "states_at_the_fermi_level_per_eV_per_atom": 0.89, "mean_states_per_eV_per_atom_in_ranges_from_the_fermi_level": {"−1.5 to 0 eV": 1.12, "−0.3 to 0 eV": 1.15, "0 to 0.3 eV": 0.75, "0 to 1.5 eV": 1.28}, "shares_at_the_fermi_level_percent": {"La 5d": 74, "La 4f": 7, "the rest": 18}, "states_at_the_fermi_level_per_eV_per_atom_of_its_element": {"La 5d": 1.06, "La 4f": 0.1}}, "structure": {"cell": {"a": 3.983, "c": 16.831}, "sites": [["La", "1a", 0, 0, 0], ["La", "2g", 0, 0, 0.2353], ["La", "2h", 0.5, 0.5, 0.3834], ["Mg", "1b", 0, 0, 0.5], ["Mg", "2h", 0.5, 0.5, 0.118]], "relaxed_in": "r²SCAN", "starting_structure": "a calculated one from the Alexandria database"}, "ground_state": {"method": "r²SCAN", "program": "our DFT code", "energy_above_hull_meV_per_atom": 9, "magnetic_order": "ferromagnetic", "kind_of_order_is_decided_in_this_method": false}, "notes_on_the_results": {"notes": ["Within 1.5 eV of the Fermi level the density of states, per eV and atom and averaged over about 0.1 eV, is highest (2.60) at the upper end of that range. Within 1.5 eV of the Fermi level it is lowest (0.62) at the lower end of that range.", "The remaining notes are on the crystal's structure and ground state.", "The magnetic order is undecided, since the lowest states are too close to rank with confidence."]}, "run_times": {"this_property": ["Our DFT code, r²SCAN single point with density of states (8 atoms, 243 k-points, 1,156-point k-mesh for the density of states, spin-polarised): 30 s on 16 vCPUs (AMD EPYC)."]}}